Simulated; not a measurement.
{"material": "bilayer MgAl₂S₄", "family": "van der Waals bilayers", "design": {"layer": "MgAl2S4"}, "joint": "bilayer MgAl₂S₄", "method": "Two layers in vacuum, at 0 K, with their atoms and lattice relaxed in r²SCAN+rVV10 (PAW, 500 eV, and 700 eV for the lattice). They are also pressed up to 1.2 Å closer and relaxed again, and the lower minimum is kept. Stiffnesses are those between the layers' centres of mass, with each plane of atoms free to move as a whole, and that for shear is the mean of two directions. The parted layers keep the joint's lattice. Where a crystal has two unlike gaps that alternate, only one is calculated. Band gaps are found on a k-mesh, where any spin–orbit shift is r²SCAN's, and any shift to HSE06 is interpolated from a mesh that may be coarser. Energies and forces have no spin–orbit coupling or dipole correction. No other stacking, magnetic order or charge-density wave is sought.", "check_against_measurements": {"summary": "Against the shear modes of few-layer graphene, hBN and 18 stacks of chalcogenides, measured by Raman scattering or pump and probe, the mean shear stiffness was 38% off in a change between two of them, and it met the check's bar only without Bi₂Te₃ (Zhao et al., 2014), which had been set aside beforehand. It was too low in every case, and by 26 to 62% in the tellurides, among them MnBi₂Te₄ (Bartram et al., 2022), the only magnet or ternary, and one crystal's softer direction was threefold off (Froehlicher et al., 2017). Against breathing modes the normal stiffness was too low in 17 of 20 crystals, and most of its error is from Bi₂Te₃ and MnBi₂Te₄, whose measurements others contradict. The gap was 0.15 Å wider on average than 26 bulk crystals' (Crystallography Open Database), or 0.08 Å without the four whose outermost atoms are pnictogens. The work of separation missed its bar, and at 0.19 J/m² off in a change did no better than predicting none.", "properties": {"shear stiffness": {"bar": "met", "least_change_taken_as_resolved": "40%"}, "normal stiffness": {"bar": "missed, with an error in a change of 76% on all 20 crystals, against a bar of 28%, and 104% for predicting no change", "least_change_taken_as_resolved": "80%"}, "gap between the layers": {"bar": "missed, with an error in a change of 0.33 Å, against a bar of 0.15, and 0.64 for predicting no change", "least_change_taken_as_resolved": "0.35 Å"}}, "failed": {"work of separation": "an error in a change of 0.19 J/m², against a bar of 0.10 and 0.19 for predicting no change"}}, "start": "The layers began as they lie in a library's structure of the crystal, which a learned potential had relaxed. Their gap began at 3.92 Å. Once relaxed, they were pressed 1.2 Å closer and relaxed again, which led to the same energy, within 0.002 J/m².", "spins": "The calculation has no spin polarisation.", "k_mesh": [17, 17], "values": {"normal_stiffness_GPa_per_nm": 43.3, "breathing_mode_per_cm": 28.9, "breathing_mode_share_of_rigid_motion": 1.0, "shear_stiffness_GPa_per_nm": 12.0, "shear_modes_per_cm": [15.1, 15.1], "gap_between_outermost_nuclei_angstrom": 3.248, "nearest_atoms": "S–S", "nearest_distance_angstrom": 3.88, "work_of_separation_J_per_m2": 0.24, "rigid_pull_angstrom_and_J_per_m2": [[-0.361, 0.0467], [-0.181, 0.0097], [-0.001, 0.0], [0.179, 0.0065], [0.359, 0.0215], [0.539, 0.0405], [0.719, 0.0606], [0.899, 0.0799], [1.079, 0.0978]], "one_layer_as_it_lies_in_the_joint": {"method": "HSE06 without spin–orbit coupling", "band_gap_eV": 3.04}, "bilayer": {"method": "HSE06 without spin–orbit coupling", "band_gap_eV": 3.01}}, "structure_before_relaxing": {"lattice_angstrom": [[3.7152, 0.0, 0.0], [-1.8576, 3.2175, 0.0], [0.0, 0.0, 37.8]], "symbols": ["Mg", "S", "Al", "S", "Al", "S", "S", "Mg", "S", "Al", "S", "Al", "S", "S"], "positions_angstrom": [[0.0, 0.0, 12.419], [0.0, 2.145, 11.038], [0.0, 2.145, 8.868], [1.858, 1.072, 13.801], [1.858, 1.072, 15.971], [0.0, 0.0, 7.9], [0.0, 0.0, 16.939], [1.858, 1.072, 25.381], [0.0, 0.0, 23.999], [0.0, 0.0, 21.829], [0.0, 2.145, 26.762], [0.0, 2.145, 28.932], [1.858, 1.072, 20.861], [1.858, 1.072, 29.9]], "layer": [0, 0, 0, 0, 0, 0, 0, 1, 1, 1, 1, 1, 1, 1]}, "structure": {"lattice_angstrom": [[3.6834, 0.0, 0.0], [-1.8417, 3.1899, 0.0], [0.0, 0.0, 37.8]], "symbols": ["Mg", "S", "Al", "S", "Al", "S", "S", "Mg", "S", "Al", "S", "Al", "S", "S"], "positions_angstrom": [[0.0, 0.0, 12.79], [0.0, 2.127, 11.41], [0.0, 2.127, 9.255], [1.842, 1.063, 14.169], [1.842, 1.063, 16.324], [0.0, 0.0, 8.299], [0.0, 0.0, 17.276], [1.842, 1.063, 25.011], [0.0, 0.0, 23.632], [0.0, 0.0, 21.477], [0.0, 2.127, 26.391], [0.0, 2.127, 28.546], [1.842, 1.063, 20.525], [1.842, 1.063, 29.502]], "layer": [0, 0, 0, 0, 0, 0, 0, 1, 1, 1, 1, 1, 1, 1]}, "run_times": ["r²SCAN+rVV10 relaxation of the lattice in the DFT code, 2 runs (14 atoms): 63 to 79 s each on 16 vCPUs (AMD EPYC).", "r²SCAN+rVV10 relaxation, 3 runs (7 to 14 atoms): 6 to 29 s each on 16 vCPUs (AMD EPYC, Intel Xeon).", "r²SCAN+rVV10 single points, 9 runs (14 atoms): 47 to 924 s each on 16 vCPUs (AMD EPYC, Intel Xeon).", "r²SCAN+rVV10 band edges, 4 runs (7 to 14 atoms): 4 to 8 s each on 16 vCPUs (AMD EPYC).", "HSE06 band edges, 2 runs (7 to 14 atoms): 13 to 30 s each on 16 vCPUs (AMD EPYC)."]}